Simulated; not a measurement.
{"what": "the Cl 2p, Si 2p and O 1s XPS lines at a defect", "defect": "a dangling bond on Si, backed by two N and one O", "passivant": "Cl", "place": "0.7 Å into the amorphous Si₃N₄ from interface 2, Si₃N₄ under SiO₂", "stack": "SiO₂ on Si₃N₄", "series": ["XPS lines: one dangling bond's passivants (at H93, a dangling bond on Si, backed by two N and one O) in a stack of SiO₂ on Si₃N₄, by the passivant"], "model": "The clean cell has 264 atoms and is 11.3 × 11.3 Å in the plane. It repeats 14 Å of amorphous Si₃N₄ and 12 Å of amorphous SiO₂, with no vacuum. The two glasses are one small, fully bonded network, of about 2.8 g/cm³ in the nitride and 2.3 in the oxide. 7% of the nitride's atoms are H, which its band edges and permittivity leave out. The cell is one of 48 networks that were annealed by switching bonds under a model of springs, with 11 H atoms on chosen sorts of site. The learned potential PET-MAD relaxed the lowest, and r²SCAN chose among eight for a low energy, a clean gap and a usual density. The cell was aged until 47 anneals and pushes with PET-MAD proposed nothing that r²SCAN put 0.01 eV lower. r²SCAN then relaxed its atoms and its period. A real interface has many local structures, and this is only one.", "method": "XPS binding energies by ΔSCF in VASP 6.6.1, with plane waves to 420 eV and PAW potentials, in the screened hybrid HSE06, the meta-GGA r²SCAN and the GGA PBEsol, each self-consistent. A binding energy is the total energy with one core electron taken from one atom, less the ground state's, with the atoms held. The valence electrons relax about the hole. The hole is spherical and has no spin, and the other core electrons are frozen, so there are no multiplets, spin–orbit splittings, satellites or widths. The structures were relaxed beforehand in our DFT code's HSE06. The runs have the one k-point (¼, ¼, ¼). The electron leaves the cell, and the hole's periodic images are removed by this study's own solution of Komsa and Pasquarello's model, with the layers' calculated optical permittivities. That leaves a lone hole at its nearest interface, with the thick layer on each side going on for ever, and with any layer of under 8.5 Å between them as it is. No layer has free carriers. The defect has the lowest form that a search found near its site, from starts that were built by rule or proposed by learned potentials. It's named as it was built, and its bonds show what it became. Only a few of the added and near atoms have a hole. Most near ones were picked for a bond to an added atom or for the largest change of their potential in our DFT code, so they aren't typical. Each charge has the spin that a search for lower electronic states found in our DFT code, and keeps it with the hole. Of the charges that stayed at the defect, those given are up to three that HSE06 has lowest as the Fermi level crosses the gap of amorphous Si₃N₄, with the one at its top, and the neutral one of a bare O vacancy. None under −4 was tried, and those over +4 only for some impurities and added protons. The defect's own images are removed by that model too, with static permittivities, and its cell is lined up with the clean stack at the far atoms. The PAW files are Cl_GW, H, N, O and Si_GW. VASP's warning from BRMIX comes once, as a charged cell's run starts from neutral atoms' densities, and is harmless there. Where mixing didn't settle, a run went on by direct minimisation, and any error from FEXCP is that first try's.", "known_errors": "Against measurements, this study's HSE06 values (r²SCAN's at metals) were off on average by 0.32 eV (28.4%) in 55 shifts of atoms at interfaces or defects (with the right sign in 50 of the 51 of 0.3 eV or more), 0.33 eV (12.1%) in 16 shifts between layers (with the right sign in 16 of the 16 of 0.3 eV or more) and 0.42 eV (42% of a typical shift of 1 eV) in 38 lines counted from another element's or from a metal's Fermi level. Our marks are 25% with nine right signs in ten for each of the first two groups, and 0.5 eV for the third. By those, the first misses. Without GeO₂'s values, whose miss led us to change Ge's PAW file, the first group was 0.29 eV (26.6%) off, and the first misses. 49 more measured values have no calculated one. A measured peak's assignment to a bonding is itself often inferred, and some were measured on another shell, as Ga's and Ge's 3d. Of the shifts in the first two groups, Si's 36 were 0.20 eV (10.8%) off; O's 12 were 0.50 eV (32.1%) off. As a test of the frozen core, HSE06's shifts between gas molecules were set against all-electron ΔSCF in PySCF: Cl 2p was, on average over 2 shifts, 0.04 eV (4%) too large; Si 2p was, on average over 5 shifts, 0.26 eV (12%) too large; O 1s was, on average over 15 shifts, 0.02 eV (1%) off. In r²SCAN, a cell of twice the area moved six shifts in three clean stacks by up to 0.04 eV (4% of a shift of 1 eV), and a 4 × 4 mesh of k-points by up to 0.01. A shift between two layers includes this model's interface dipole. Its error can only be judged from the band offsets, which have the functional's own error too. In our DFT code's HSE06 its barrier for holes from amorphous Si₃N₄ into amorphous SiO₂, as a mean over its interfaces, is 0.28 eV (11%) under one laboratory's measurement. Over this study's defects the size checks average 0.02, 0.03 and 0.07 eV at charges 0, ±1 and ±2 (about 9, 3 and 6% of the initial-state changes), though far-reaching forms have none. At ±3 and ±4, where few have one, the correction for the defect's images averages 0.4 eV (25%). No higher charge has one, so those are the least sure. ", "conventions": "A shift is positive where the binding energy is higher, and counts from a layer's mean line in the clean stack: Si 2p from that of the amorphous Si₃N₄ and O 1s from that of the amorphous SiO₂. A mean line is that of the layer's regular inner atoms, with their mean initial state and the mean screening of up to three of them. A shift's initial-state part is that of the core's Kohn–Sham level in the ground state, and its final-state part is the rest, which comes from how the hole is screened. Each binding energy is calculated as a difference from the same line in a gas, and put on an absolute scale by the measured Cl 2p₃/₂ at 207.22 eV in HCl (as given in Jolly, Lawrence Berkeley Laboratory report LBL-2565, 1974, on an old scale that is probably about 0.2 eV low), Si 2p at 107.3 eV in SiH₄ (as given in Ozaki, arXiv:1607.05544, 2016) and O 1s at 539.9 eV in H₂O (as given in Huang, J. Chem. Theory Comput., 20, 7990, 2024). A shift uses no measured value. The valence edge of amorphous Si₃N₄ is its bulk's, at the layer's middle in the clean stack, in each functional's own bands, and a crystal's includes spin–orbit coupling. Its distance from this cell's last filled level is our DFT code's, with r²SCAN's for PBEsol. A measurement from the Fermi level is higher by that level's height over the edge. An IAO charge is an atom's charge in our DFT code's intrinsic atomic orbitals, in HSE06, without the hole. Atoms keep their numbers in the clean stack. A depth counts from the plane that divides two layers, which an interface's own atoms can lie on either side of. Both interfaces are Si₃N₄ under SiO₂. Added atoms follow the last. A change is an atom's binding energy with the defect, less its own in the clean stack. Places in Å count from the defect's centre, with z across the layers.", "mean_lines_of_the_clean_stack": [{"line": "Si 2p", "layer": "amorphous Si₃N₄", "inner_atoms": 32, "of_which_a_hole_counts_in_the_mean": 3, "shift_eV": "the zero", "Si 2p binding energy from the valence edge of amorphous Si₃N₄, eV": {"HSE06": 100.42, "r²SCAN": 100.98, "PBEsol": 101.09}, "standard_deviation_of_their_initial_state_shifts_in_PBEsol_eV": 0.3, "slope_of_the_layer's_initial_state_shifts_along_z_in_PBEsol_eV_per_nm": 0.0, "part of the line that is screening by the other layers, in the continuum model, eV": 0.04}, {"line": "Si 2p", "layer": "amorphous SiO₂", "inner_atoms": 17, "of_which_a_hole_counts_in_the_mean": 3, "shift_eV": {"HSE06": 1.57, "r²SCAN": 1.61, "PBEsol": 1.51}, "Si 2p binding energy from the valence edge of amorphous Si₃N₄, eV": {"HSE06": 101.99, "r²SCAN": 102.59, "PBEsol": 102.6}, "standard_deviation_of_their_initial_state_shifts_in_PBEsol_eV": 0.21, "slope_of_the_layer's_initial_state_shifts_along_z_in_PBEsol_eV_per_nm": 0.02, "part of the line that is screening by the other layers, in the continuum model, eV": -0.1}, {"line": "O 1s", "layer": "amorphous SiO₂", "inner_atoms": 36, "of_which_a_hole_counts_in_the_mean": 3, "shift_eV": "the zero", "O 1s binding energy from the valence edge of amorphous Si₃N₄, eV": {"HSE06": 530.97, "r²SCAN": 531.64, "PBEsol": 531.89}, "standard_deviation_of_their_initial_state_shifts_in_PBEsol_eV": 0.14, "slope_of_the_layer's_initial_state_shifts_along_z_in_PBEsol_eV_per_nm": 0.02, "part of the line that is screening by the other layers, in the continuum model, eV": -0.1}], "the_same_atoms_in_the_clean_stack": [{"atom": "Si92", "place": "0.7 Å into the amorphous Si₃N₄ from interface 2", "bonds_angstrom": {"H93": 1.46, "O260": 1.627, "N37": 1.687, "N3": 1.823}, "iao_charge": 1.37, "Si 2p shift, eV": {"HSE06": 0.01, "r²SCAN": 0.04, "PBEsol": 0.03}, "parts_of_PBEsol's_shift_eV": {"initial_state": -0.3, "final_state": 0.33}}, {"atom": "O260", "place": "1.0 Å into the amorphous Si₃N₄ from interface 2", "bonds_angstrom": {"Si92": 1.627, "Si101": 1.656}, "bond_angles_degrees": [121], "iao_charge": -0.9, "O 1s shift, eV": {"HSE06": -0.6, "r²SCAN": -0.58, "PBEsol": -0.61}, "parts_of_PBEsol's_shift_eV": {"initial_state": 0.06, "final_state": -0.67}}], "with_the_defect": [{"charge": "0", "net_spin_moment_mu_B": 0, "Fermi levels at which our DFT code's HSE06 has it lowest of the charges that stayed at the defect, in eV over the valence edge of amorphous Si₃N₄ where that layer comes nearest, in a gap of 4.44 eV": [0.0, 4.44], "place": "0.1 Å into the amorphous SiO₂ from interface 2", "new_bonds_angstrom": {"Si92–Cl265": 2.02}, "atoms_with_a_hole": [{"atom": "Cl265", "which": "added", "place": "1.0 Å into the amorphous SiO₂ from interface 2", "bonds_angstrom": {"Si92": 2.023}, "iao_charge": -0.26, "Cl 2p₃/₂ binding energy from the valence edge of amorphous Si₃N₄, eV": {"HSE06": 197.79, "r²SCAN": 198.44, "PBEsol": 198.64}}, {"atom": "Si92", "which": "bonded to the added Cl", "place": "0.8 Å into the amorphous Si₃N₄ from interface 2", "bonds_angstrom": {"O260": 1.609, "N37": 1.67, "N3": 1.802, "Cl265": 2.023}, "iao_charge": 1.48, "Si 2p shift, eV": {"HSE06": 0.69, "r²SCAN": 0.71, "PBEsol": 0.65}, "parts_of_PBEsol's_shift_eV": {"initial_state": 0.43, "final_state": 0.22}, "change_eV": {"HSE06": 0.69, "r²SCAN": 0.67, "PBEsol": 0.62}, "parts_of_PBEsol's_change_eV": {"initial_state": 0.73, "final_state": -0.11}}, {"atom": "O260", "which": "2.3 Å from the defect's centre", "place": "0.8 Å into the amorphous Si₃N₄ from interface 2", "bonds_angstrom": {"Si92": 1.609, "Si101": 1.67}, "bond_angles_degrees": [125], "iao_charge": -0.89, "O 1s shift, eV": {"HSE06": -0.3, "r²SCAN": -0.3, "PBEsol": -0.34}, "parts_of_PBEsol's_shift_eV": {"initial_state": 0.34, "final_state": -0.68}, "change_eV": {"HSE06": 0.3, "r²SCAN": 0.29, "PBEsol": 0.27}, "parts_of_PBEsol's_change_eV": {"initial_state": 0.29, "final_state": -0.02}}], "near_atoms_angstrom": {"Cl265": [-0.32, -0.41, -0.87], "Si92": [0.32, 0.41, 0.87], "N37": [-0.94, 1.31, 1.48], "N3": [0.04, -0.91, 2.06], "O260": [1.79, 1.08, 0.92], "Si172": [-1.45, -0.18, 2.3], "O258": [1.29, -2.49, 0.52], "O215": [0.09, 2.56, -1.71], "Si97": [1.41, -1.94, 2.07], "O203": [2.07, 0.93, -2.37], "Si101": [3.22, 0.24, 1.12], "Si187": [0.84, 1.8, -2.94], "O224": [-0.2, 0.7, -3.51], "N71": [2.77, -0.86, 2.33], "Si117": [-1.18, 2.14, 2.97], "O241": [1.05, -1.72, -3.7], "Si170": [-0.2, -0.79, -4.15], "H77": [0.55, 0.12, 4.23], "N38": [0.29, 2.08, 3.87]}, "PBEsol's initial-state changes of the near atoms' lines, with no hole, eV": {"Si92 2p": 0.73, "N37 1s": 0.02, "N3 1s": 0.1, "O260 1s": 0.29, "Si172 2p": 0.08, "O258 1s": -0.03, "O215 1s": -0.07, "Si97 2p": 0.02, "O203 1s": -0.04, "Si101 2p": 0.21, "Si187 2p": -0.07, "O224 1s": -0.12, "N71 1s": 0.09, "Si117 2p": 0.04, "O241 1s": 0.0, "Si170 2p": 0.0, "N38 1s": 0.04}}], "agreement_of_the_functionals_on_the_changes": {"margin": 0.1, "all methods": {"on_each_atom's_sign": {"agree": 2, "disagree": 0}, "on_each_pair's_order": {"agree": 1, "disagree": 0}}, "r²SCAN against HSE06": {"on_each_atom's_sign": {"agree": 2, "disagree": 0}, "on_each_pair's_order": {"agree": 1, "disagree": 0}, "mean_difference": -0.015, "mean_absolute_difference_as_percent_of_the_mean_size": 3.0, "mean_absolute_difference_in_changes_between_atoms_as_percent_of_their_mean_size": 2.6}, "PBEsol against HSE06": {"on_each_atom's_sign": {"agree": 2, "disagree": 0}, "on_each_pair's_order": {"agree": 1, "disagree": 0}, "mean_difference": -0.05, "mean_absolute_difference_as_percent_of_the_mean_size": 10.1, "mean_absolute_difference_in_changes_between_atoms_as_percent_of_their_mean_size": 10.3}}, "median minutes for one hole on 32 CPUs, with each functional starting from the last one's orbitals": {"PBEsol": 3.4, "r²SCAN": 3.9, "HSE06": 16.2}, "run_times": ["single points of the ground state in VASP, in PBEsol, then r²SCAN, then HSE06, 2 runs (264 atoms): 2,068 to 3,114 s each on 32 vCPUs (AMD EPYC, Intel Xeon).", "single points with a core hole in VASP, in PBEsol, then r²SCAN, then HSE06, 14 runs (264 atoms): 1,031 to 1,876 s each on 32 vCPUs (AMD EPYC)."]}